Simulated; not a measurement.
{"film": "amorphous In–Ga–Zn oxide (In:Ga:Zn = 2:3:1)", "defect": "an oxygen vacancy", "method": "Plane-wave PAW DFT in VASP 6.6.1, with the potentials In_d, Ga_d_GW, Zn, O and H, at 450 eV, in a periodic amorphous cell of about 72 metal atoms, made self-consistent at the one k-point (¼, ¼, ¼). Each run begins with a rough one in PBEsol, which in a charged cell gives a BRMIX warning, as it starts from neutral atoms. Every run is a single point at a structure that r²SCAN relaxed in our DFT code, in a cell that a learned potential had quenched. A defect's structure is a minimum from a search about one site. It needn't be the lowest there, nor its charge the stable one. The cell has one defect for about 100 O, and a uniform background cancels any charge. Its O are matched to the perfect film's by the least movement, which also names any vacant site, and a distance from the defect is from the nearest of that site and its H. The O K edge is the absorption of X-rays by one O's 1s electron, in the dipole approximation, as the mean of three polarisations. The cell is made self-consistent, without spin, with a whole 1s electron or half of one taken from that O and from the cell, in the meta-GGA r²SCAN or LAK. With that density held, the empty levels are found at four special k-points. A line's energy is its level, plus the cost in total energy of the whole hole in the same functional, plus one constant for each method, which puts crystalline ZnO's highest peak at 537.6 eV, the median of seven published spectra, which span 1.1 eV. Lines are Gaussians, 1 eV wide at half height, and there are no vibrations or excitations of a second electron. Everything is for 528 to 548 eV. The edge is where the cross-section first reaches 0.25 Mb, the mean energy is weighted by it, and a peak is a maximum that stands out by 3% of the highest. An initial-state shift is the depth of r²SCAN's 1s level with no hole, less the mean in the perfect cell. For that, the levels of the half of the atoms that lie furthest from the defect are aligned with the perfect cell's. The O is the hydroxyl's, or at a vacancy the one within 4 Å whose level the vacancy changes most, up or down. It's compared with the O at the same site of the perfect film. A film's spectrum would be the mean over all its O. The initial-state shifts aren't corrected for the charged defect's periodic images or background. In, Ga and Zn count as bonded to O within 2.65, 2.35 and 2.5 Å, and to H within 2.45, 2.2 and 2.25, and H to O within 1.3.", "film's_making": "The film is modelled by 8 cubic, periodic and stoichiometric cells of 174 atoms, with no surface and no hydrogen of their own. A learned potential cooled each from a melt, at 10 K/ps from 1,900 to 700 K, at no pressure. r²SCAN relaxed the cells to zero pressure, though a cube keeps a shear stress of about 1 GPa, and aged them: it put a vacancy (neutral, and +2) or a proton at each O, or a hydride beside each metal atom, relaxed, undid that and relaxed again, and kept any form that was over 0.04 eV lower with no O–O or metal–metal bond. A wider search can still find lower ones. A sputtered or ALD film isn't made so, and its structure may differ.", "known_errors": "At three sites in r²SCAN with a whole hole, a 3×3×3 mesh in place of the four k-points changed the cross-section by 1% on average, and moved the edge and peaks by at most 0.1 eV, though a faint peak can come or go. No larger cell was tried, and no second code has repeated a spectrum.", "lab_check": "Six measured peaks of crystalline β-Ga₂O₃, In₂O₃ and Mg(OH)₂ were compared with our nearest ones. On the scale that we had fixed beforehand, from the highest peaks of ZnO and MgO, r²SCAN's with a whole hole were 1.0 eV off on average, or 30% of the peaks' spacing, which misses our bar of 15%. That matched different peaks of MgO, so after seeing the spectra we set the scale here on ZnO alone. On it the miss is 0.5 eV (15%) with a whole hole in either functional, which is no fresh test. Half a hole does as well on the oxides, but gives no separate first peak in the hydroxide. The heights weren't checked, and we found no measured spectrum of a film like these or of a defect.", "series": "O K edges: oxygen vacancies in amorphous In–Ga–Zn oxide (In:Ga:Zn = 2:3:1)", "cell": {"name": "cell 6, site 103", "atoms_with_no_defect": "In24 Ga36 Zn12 O102", "side_Å": 13.13, "film's_density_g/cm³": 5.81}, "charge": "+2", "metals_about_the_vacant_site_in_the_perfect_film": "InGa2", "atoms_within_4_Å_of_the_defect_or_described_below,_by_their_numbers_in_this_cell,_xyz_in_Å": "the vacant site: 0.00 0.00 0.00; O 94: 0.10 -1.23 -1.55; Ga 49: 0.16 -2.16 0.05; In 1: -1.12 0.39 -1.83; O 118: -2.72 0.01 0.13; O 105: -1.13 0.80 2.38; Ga 24: 0.19 2.07 1.81; O 85: 1.96 -1.99 0.42; Zn 66: -2.22 -0.78 1.79; O 81: -1.07 -2.31 1.53; O 158: 1.84 1.42 1.99; In 8: 2.77 -0.32 1.43; O 98: -2.04 2.08 -1.23; O 138: 0.12 3.26 0.46; O 141: 1.33 -1.10 2.99; O 80: -0.14 1.61 -3.29; O 126: -2.71 -0.72 -2.50; O 152: -0.60 -3.73 -0.55; O 101: 2.37 -0.09 -3.02; Zn 65: 0.17 0.23 3.84; Ga 30: -3.65 -1.10 -0.99", "about_this_form": ["The perfect film here is a lower form of the cell, to which the search for this defect led."], "O": "atom 94", "is": "the most changed O within 4 Å", "neighbours_(and_how_many_O_each_metal_has)": "Ga at 1.86 Å (4 O), In at 2.04 Å (5 O), In at 2.31 Å (5 O)", "from_the_defect_Å": 1.98, "in_the_perfect_film": "Ga at 2.04 Å (5 O), In at 2.13 Å (5 O), Ga at 2.17 Å (5 O), In at 2.18 Å (5 O)", "moved_from_there_Å": 0.71, "initial-state_shift_in_r²SCAN_eV": 0.43, "of_which_the_change_from_the_perfect_film_eV": 0.35, "absorption_in_the_perfect_film": {"cross-section_in_Mb_at_every_0.5_eV_from_528_eV": {"r²SCAN, whole hole": "0.00 0.00 0.00 0.00 0.00 0.01 0.03 0.10 0.28 0.60 1.04 1.15 0.98 0.83 0.70 0.67 0.63 0.59 0.63 0.67 0.67 0.70 0.70 0.68 0.65 0.61 0.56 0.52 0.47 0.45 0.40 0.37 0.39 0.40 0.41 0.39 0.38 0.39 0.37 0.35 0.34", "r²SCAN, half a hole": "0.00 0.00 0.00 0.00 0.00 0.02 0.07 0.16 0.30 0.57 0.93 1.09 1.07 0.94 0.84 0.78 0.71 0.69 0.74 0.78 0.80 0.83 0.85 0.86 0.81 0.75 0.72 0.65 0.59 0.54 0.50 0.49 0.49 0.51 0.49 0.47 0.48 0.45 0.42 0.40 0.39", "LAK, whole hole": "0.00 0.00 0.00 0.00 0.00 0.01 0.04 0.12 0.31 0.65 1.05 1.09 0.93 0.79 0.68 0.65 0.62 0.59 0.61 0.63 0.64 0.66 0.65 0.62 0.60 0.57 0.53 0.50 0.46 0.44 0.42 0.39 0.39 0.40 0.40 0.38 0.38 0.40 0.37 0.35 0.34"}, "peaks_in_eV_(and_Mb)": {"r²SCAN, whole hole": "533.3 (1.17), 538.8 (0.71), 545.0 (0.41)", "r²SCAN, half a hole": "533.7 (1.09), 539.4 (0.86)", "LAK, whole hole": "533.3 (1.12), 538.7 (0.67)"}, "edge_eV": {"r²SCAN, whole hole": 531.94, "r²SCAN, half a hole": 531.85, "LAK, whole hole": 531.88}, "mean_energy_eV": {"r²SCAN, whole hole": 538.63, "r²SCAN, half a hole": 538.87, "LAK, whole hole": 538.63}}, "absorption_with_the_defect": {"cross-section_in_Mb_at_every_0.5_eV_from_528_eV": {"r²SCAN, whole hole": "0.00 0.00 0.00 0.00 0.01 0.06 0.16 0.27 0.65 1.16 1.20 0.89 0.69 0.59 0.54 0.56 0.58 0.54 0.52 0.45 0.39 0.47 0.61 0.61 0.54 0.54 0.59 0.62 0.58 0.49 0.40 0.39 0.42 0.44 0.45 0.41 0.38 0.36 0.37 0.38 0.38", "r²SCAN, half a hole": "0.00 0.00 0.00 0.00 0.01 0.05 0.14 0.30 0.60 1.05 1.25 1.05 0.92 0.82 0.72 0.69 0.65 0.66 0.59 0.46 0.46 0.60 0.70 0.68 0.65 0.66 0.72 0.76 0.68 0.55 0.49 0.49 0.52 0.55 0.52 0.46 0.44 0.43 0.44 0.43 0.41", "LAK, whole hole": "0.00 0.00 0.00 0.00 0.02 0.11 0.21 0.31 0.76 1.17 1.07 0.80 0.64 0.57 0.55 0.56 0.56 0.52 0.48 0.41 0.37 0.47 0.59 0.59 0.54 0.54 0.58 0.58 0.53 0.46 0.40 0.38 0.40 0.43 0.44 0.40 0.36 0.36 0.38 0.39 0.38"}, "peaks_in_eV_(and_Mb)": {"r²SCAN, whole hole": "532.7 (1.26), 535.8 (0.58), 539.2 (0.63), 541.5 (0.62), 544.8 (0.45)", "r²SCAN, half a hole": "532.9 (1.25), 539.1 (0.70), 541.4 (0.76), 544.5 (0.55)", "LAK, whole hole": "532.6 (1.19), 539.2 (0.61), 541.2 (0.58), 544.8 (0.44)"}, "edge_eV": {"r²SCAN, whole hole": 531.44, "r²SCAN, half a hole": 531.37, "LAK, whole hole": 531.34}, "mean_energy_eV": {"r²SCAN, whole hole": 538.51, "r²SCAN, half a hole": 538.66, "LAK, whole hole": 538.44}}, "change_from_the_perfect_film_eV": {"edge": {"r²SCAN, whole hole": -0.5, "r²SCAN, half a hole": -0.48, "LAK, whole hole": -0.54}, "mean energy": {"r²SCAN, whole hole": -0.13, "r²SCAN, half a hole": -0.21, "LAK, whole hole": -0.18}}, "run_times": ["r²SCAN ground state, with core levels and field gradients, in VASP, 2 runs (173 to 174 atoms): 512 to 978 s each on 16 vCPUs (AMD EPYC, Intel Xeon).", "r²SCAN single point with a core hole, and its absorption at that density, in VASP, 2 runs (173 to 174 atoms): 3,958 to 4,597 s each on 16 vCPUs (AMD EPYC).", "r²SCAN single point with half a core hole, and its absorption at that density, in VASP, 2 runs (173 to 174 atoms): 2,471 to 2,637 s each on 16 vCPUs (Intel Xeon).", "LAK single point with a core hole, and its absorption at that density, in VASP, 2 runs (173 to 174 atoms): 1,903 to 2,160 s each on 16 vCPUs (Intel Xeon).", "LAK ground state, with core levels and field gradients, in VASP, 2 runs (173 to 174 atoms): 825 to 869 s each on 16 vCPUs (AMD EPYC, Intel Xeon)."]}